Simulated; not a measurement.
{"formula": "Rb3LaO3", "space_group": "Imma", "property": "orbital make-up of the electronic states", "method": {"name": "r²SCAN, with Löwdin's projections of the states", "program": "our DFT code", "known_error": "In our tests on 61 crystals, our DFT code and VASP agreed within 0.05 eV on a centre and 1 point on a share nine times in ten, but another choice of orbitals often changes a share by 10 to 60% of itself, and typically moves a centre by 0.1 eV, or by 0.3 for an early metal's d and 0.7 for a metal's p."}, "notes": ["Our DFT code projects the states on free atoms' orbitals, made orthogonal by Löwdin's method, and our own script averages over energy, so counts and shares are approximate.", "A shell's centre is the mean energy of the middle 80% of its filled states, over all its element's atoms, and its marks are the means around their 10% and 90% points. Its count includes its share of the bonds, so a formally empty shell has one too.", "What a shell has below the lowest energy that is counted, as in the 2s bands of N, O and F, is left out, so its count can be short.", "Energies are from the valence-band top, and states are counted down to −12 eV, or −17 for Rb 4p. A shell may have gaps between its marks, so its centre is a mean and needn't be a level. Weight in a distant band can pull a mark far out, and the centre too.", "The shares of the highest filled and the lowest empty state are means over any states that are degenerate with them. Those within 0.3 eV can differ, since a flatter band nearby can outweigh that state.", "The d shell of La is wide enough to take in part of the neighbours' states, so its weight in the filled states can be too high.", "The f shell of La is empty in the free atom, so its count is mixed in from other states, and its weight in the filled states depends much on the projection.", "These states are calculated without spin–orbit coupling, which would split Rb 4p.", "The remaining notes are on the crystal's structure and ground state.", "The gap in r²SCAN is typically 20 to 30% too narrow, by our tests."], "caution": "Some of these results are doubtful; see the notes after them.", "structure": {"cell": {"a": 7.31, "b": 7.872, "c": 11.687}, "sites": [["Rb", "4e", 0, 0.25, 0.2216], ["Rb", "8f", 0.2549, 0, 0], ["La", "4e", 0, 0.25, 0.7845], ["O", "4e", 0, 0.25, 0.9783], ["O", "8g", 0.25, 0.551, 0.25]], "relaxed_in": "r²SCAN", "starting_structure": "a calculated one from the Alexandria database"}, "values": {"filled_shells": {"Rb 4p": {"electrons_per_atom": 5.9, "centre_eV": -10.86, "lower_mark_eV": -11.4, "upper_mark_eV": -10.5}, "La 5d": {"electrons_per_atom": 1.4, "centre_eV": -1.37, "lower_mark_eV": -2.6, "upper_mark_eV": -0.8}, "La 4f": {"electrons_per_atom": 0.2, "centre_eV": -0.71, "lower_mark_eV": -1.4, "upper_mark_eV": -0.1}, "O 2p": {"electrons_per_atom": 5.1, "centre_eV": -0.93, "lower_mark_eV": -1.6, "upper_mark_eV": -0.2}}, "shares_within_0.3_eV_of_the_valence_band_top_percent": {"O 2p": 89, "La 4f": 3, "La 5d": 1, "the rest": 7}, "shares_within_0.3_eV_of_the_conduction_band_bottom_percent": {"La 5d": 6, "O 2p": 3, "La 4f": 1, "the rest": 90}, "shares_of_the_highest_filled_state_percent": {"O 2p": 90, "La 4f": 2, "the rest": 8}, "shares_of_the_lowest_empty_state_percent": {"La 5d": 6, "La 4f": 1, "O 2p": 1, "the rest": 93}}, "ground_state": {"method": "r²SCAN", "program": "our DFT code", "energy_above_hull_meV_per_atom": 29, "magnetic_order": "none"}, "notes_on_the_results": {"notes": ["The highest energy at which Rb 4p holds most of the states is −10.32 eV, and the next band begins 8.40 eV above that.", "The rest of the states lies in shells that aren't named, such as most elements' outer s, or in no orbital, as between the atoms. At the conduction-band bottom it is so large that the named shells are a poor description. Most metals' empty p shells aren't projected on, so their neighbours' counts and shares take in part of that weight."]}, "run_times": {"this_property": ["Our DFT code, r²SCAN single point with density of states (14 atoms, 5×5×5 k-mesh, 10×10×10 k-mesh for the density of states): 32 s on 16 vCPUs (Intel Xeon)."]}}